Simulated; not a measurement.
{"molecule": "GeMe(OMe)", "what": "The cross section and rate for the ionisation of methoxo(methyl)germanium by electrons, with its polarisability, in the gas", "formula": "C2H6GeO", "ligands": {"Me": "methyl", "OMe": "methoxo"}, "about": "Each species is calculated as one molecule in vacuum, in its lowest form found. Molecules are chosen to fill series, and some have never been made.", "series": ["The ions of MMe(OMe), in the gas", "The ions of Ge(OMe)X, in the gas", "The ions of GeMeX, in the gas", "The ions of GeMeₙ(OMe), in the gas", "The ions of GeMe₂₋ₙ(OMe)ₙ, in the gas", "The ions of GeMe(OMe)ₙ, in the gas"], "method": {"structure": "The lowest form found of the neutral, a singlet, from starts that the learned potential OrbMol-v2 proposed. It was relaxed in ωB97X-D3(BJ), in PySCF.", "cross_section": "The binary-encounter-Bethe (BEB) model of Kim and Rudd (Phys. Rev. A 50, 3954), a formula with no fitted constant, on the binding and kinetic energies of Hartree–Fock orbitals from PySCF 2.15.1. Those are in def2-TZVP. The level with the largest share (96%) of the orbital that ωB97X-D3(BJ)'s ion lacks is moved to ωB97M-V's vertical ionisation energy, as is any that lies above that, and the others keep Hartree–Fock's energies, which are often too deep. The rates depend strongly on those levels, so they're rougher than the peak. It's the total over all the ions that a collision gives, but leaves out excitation followed by autoionisation. Orbitals of like energies are listed together. Atoms beyond Ne have that basis uncontracted, and SBKJC core potentials, after Huo and Kim (Chem. Phys. Lett. 319, 576). Ionisation from those cores is left out.", "on_G₀W₀'s_levels": "The same sum, on ωB97X-D3(BJ)'s orbitals in that basis, with their binding energies from PySCF's G₀W₀ (density-fitted, by analytic continuation), and with no level moved. Each estimates a band of the photoelectron spectrum, without spin–orbit coupling, though beyond about 20 eV a real band often breaks up into satellites. Levels that DFT puts deeper than 40 eV only keep DFT's energies, and are marked so. A level's make-up is Löwdin's, in the free atoms' orbitals.", "dipole_and_polarisability": "ωB97M-V without its VV10 term, in PySCF, with all electrons in x2c-TZVPPall and diffuse functions. The polarisability is the electronic part alone, from the dipole in small static fields."}, "checks_against_measurements": ["On 13 measured peak cross sections of main-group molecules (etchants, CO2 and halides of Si, Ga, Ge and Sn), BEB on Hartree–Fock's levels is off by a mean of 1.54 Å² (20.6%), and it misses the limits that were set beforehand (20% in values, 50% in their differences, and 85% of those with the right sign). Its mean signed error is -9.8%, and its largest is 3.71 Å². Its differences between related molecules are 38% off, and 10 of the 11 that are clearly not zero have the right sign. On those 13, BEB on G₀W₀'s levels is off by 22.7%, and misses the limits too. On 7 more (alcohols, oxides of nitrogen and C2H2), which are too few to judge, the two are off by 12.5% and 20.6%, or 16.1% and 19.5% with a rough value for SiMe4.", "The rates, and the cross sections away from the peak, aren't checked.", "On 240 measured photoelectron bands up to 20 eV, of 50 small closed-shell molecules with no metal (matched in order), G₀W₀ is off by a mean of 0.24 eV (1.6%) and at most 1.0 eV, which passes the limit of 3% that was set beforehand. On 58 measured first bands of closed shells, many with heavy atoms, G₀W₀ is off by a mean of 0.15 eV (1.3%) and at most 0.5 eV, which passes the limit of 3% that was set beforehand. Radicals' aren't checked.", "On 16 measured polarisabilities (of hydrides, halides, three metallocenes and OsO4), ωB97M-V is off by a mean of 0.31 Å³ (3.6%), which passes the limit of 6% that was set beforehand, as do its trends. It had no case like this one, so this counts as unchecked."], "vertical_ionisation_energy_eV": {"ωB97M-V": 8.61, "PBE0-D3(BJ)": 8.48, "r²SCAN-D4": 8.42, "B2GP-PLYP-D3(BJ)": 8.55, "CCSD(T)": 8.68}, "Hartree–Fock_orbitals_[binding_eV,kinetic_eV,electrons]": [[8.8, 22.2, 2, "moved to the ionisation energy"], [11.9, 49.9, 2], [12.3, 43.0, 2], [14.1, 36.2, 2], [14.9, 24.5, 4], [16.4, 38.0, 2], [16.6, 33.4, 2], [18.5, 33.8, 2], [24.6, 40.4, 2], [25.5, 32.3, 2], [35.9, 68.7, 2], [305.6, 436.0, 4], [558.9, 794.5, 2]], "BEB_cross_section_Å²": {"10 eV": 0.331, "12 eV": 0.799, "15 eV": 1.81, "20 eV": 4.14, "30 eV": 7.54, "50 eV": 10.2, "70 eV": 10.8, "100 eV": 10.4, "200 eV": 8.22, "500 eV": 4.79, "1000 eV": 2.9}, "its_peak": {"eV": 72, "Å²": 10.8}, "BEB_rate_coefficient_for_Maxwellian_electrons_m³_per_s": {"kT = 2 eV": {"value": 4.3e-16, "with_the_methods'_highest_and_lowest_ionisation_energies": [4.1e-16, 4.8e-16]}, "kT = 3 eV": {"value": 2.8e-15, "with_the_methods'_highest_and_lowest_ionisation_energies": [2.7e-15, 3e-15]}, "kT = 5 eV": {"value": 1.6e-14, "with_the_methods'_highest_and_lowest_ionisation_energies": [1.6e-14, 1.7e-14]}, "kT = 10 eV": {"value": 7.8e-14, "with_the_methods'_highest_and_lowest_ionisation_energies": [7.7e-14, 7.9e-14]}}, "on_G₀W₀'s_levels": {"G₀W₀_levels_[binding_eV,kinetic_eV,electrons,make-up]": [[8.7, 26.0, 2, "38% Ge 4p, 22% Ge 4s"], [10.7, 51.4, 2, "66% O 2p"], [11.3, 45.4, 2, "47% O 2p, 25% C 2p"], [13.2, 37.9, 2, "38% C 2p, 22% O 2p"], [14.1, 25.2, 4, "55% C 2p, 32% H 1s"], [15.2, 35.8, 2, "45% C 2p, 27% O 2p"], [15.4, 32.1, 2, "49% C 2p, 24% H 1s"], [17.0, 32.7, 2, "32% O 2p, 26% C 2p"], [21.9, 41.7, 2, "41% C 2s, 35% H 1s"], [22.5, 32.9, 2, "46% C 2s, 33% H 1s"], [30.4, 68.7, 2, "65% O 2s"], [279.7, 435.5, 4, "99% C 1s", "DFT's"], [522.6, 793.9, 2, "100% O 1s", "DFT's"]], "BEB_cross_section_Å²": {"10 eV": 0.269, "12 eV": 0.847, "15 eV": 2.08, "20 eV": 4.77, "30 eV": 8.5, "50 eV": 11.4, "70 eV": 11.9, "100 eV": 11.5, "200 eV": 8.98, "500 eV": 5.22, "1000 eV": 3.15}, "its_peak": {"eV": 70, "Å²": 11.9}, "BEB_rate_coefficient_for_Maxwellian_electrons_m³_per_s": {"kT = 2 eV": 4.4e-16, "kT = 3 eV": 3.1e-15, "kT = 5 eV": 1.8e-14, "kT = 10 eV": 8.7e-14}, "agreement": "Its first level, at 8.72 eV, is 1% above ωB97M-V's vertical ionisation energy. Its peak is 10% above that on Hartree–Fock's levels, and its rate at kT = 3 eV is 9% above theirs."}, "in_ωB97M-V": {"dipole_moment_D": 0.58, "mean_polarisability_Å³": 9.81}, "atoms_in_ωB97X-D3(BJ)_Å": "Ge 0.000 0.000 0.000; C -1.705 0.199 -0.985; H -2.322 1.008 -0.589; H -1.494 0.388 -2.042; H -2.265 -0.740 -0.927; C 1.842 -1.937 -0.804; O 0.583 -1.336 -1.037; H 1.707 -3.004 -0.602; H 2.367 -1.485 0.048; H 2.469 -1.831 -1.695", "run_times": ["ωB97X-D3(BJ) relaxations of a neutral species, with its vibrations, and its single points in four functionals and with spin–orbit coupling, and its ions at that structure, its Hartree–Fock orbitals and its dipole in small fields, in PySCF (10 atoms): 738 s on 4 vCPUs (AMD EPYC).", "ωB97X-D3(BJ) single points of a neutral and its cation, with the neutral's Hartree–Fock orbitals and G0W0 levels, in PySCF (10 atoms): 45 s on 4 vCPUs (Intel Xeon)."]}